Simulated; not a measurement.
{"formula": "RbK3Cu2As2", "space_group": "Pm", "property": "orbital make-up of the electronic states", "method": {"name": "r²SCAN+rVV10, with Löwdin's projections of the states", "program": "our DFT code", "known_error": "In our tests on 61 crystals, our DFT code and VASP agreed within 0.05 eV on a centre and 1 point on a share nine times in ten, but another choice of orbitals often changes a share by 10 to 60% of itself, and typically moves a centre by 0.1 eV, or by 0.3 for an early metal's d and 0.7 for a metal's p."}, "notes": ["Our DFT code projects the states on free atoms' orbitals, made orthogonal by Löwdin's method, and our own script averages over energy, so counts and shares are approximate.", "A shell's centre is the mean energy of the middle 80% of its filled states, over all its element's atoms, and its marks are the means around their 10% and 90% points. Its count includes its share of the bonds, so a formally empty shell has one too.", "The shares of the highest filled and the lowest empty state are means over any states that are degenerate with them. Those within 0.3 eV can differ, since a flatter band nearby can outweigh that state.", "These states are calculated without spin–orbit coupling, which would split Rb 4p.", "The remaining notes are on the crystal's structure and ground state.", "The gap in r²SCAN+rVV10 is typically 20 to 30% too narrow, by our tests."], "caution": "Some of these results are doubtful; see the notes after them.", "values": {"filled_shells": {"Rb 4p": {"electrons_per_atom": 6.0, "centre_eV": -12.12, "lower_mark_eV": -12.2, "upper_mark_eV": -12.0}, "K 3p": {"electrons_per_atom": 6.0, "centre_eV": -14.88, "lower_mark_eV": -15.1, "upper_mark_eV": -14.7}, "Cu 3d": {"electrons_per_atom": 9.8, "centre_eV": -1.99, "lower_mark_eV": -2.8, "upper_mark_eV": -1.1}, "As 4s": {"electrons_per_atom": 1.7, "centre_eV": -9.82, "lower_mark_eV": -10.1, "upper_mark_eV": -7.4}, "As 4p": {"electrons_per_atom": 4.6, "centre_eV": -1.56, "lower_mark_eV": -3.4, "upper_mark_eV": -0.3}}, "shares_within_0.3_eV_of_the_valence_band_top_percent": {"As 4p": 65, "Cu 3d": 24, "the rest": 11}, "shares_within_0.3_eV_of_the_conduction_band_bottom_percent": {"As 4p": 7, "As 4s": 2, "Cu 3d": 2, "the rest": 90}, "shares_of_the_highest_filled_state_percent": {"As 4p": 69, "Cu 3d": 23, "the rest": 8}, "shares_of_the_lowest_empty_state_percent": {"As 4p": 3, "As 4s": 3, "Cu 3d": 2, "the rest": 92}}, "structure": {"cell": {"a": 6.127, "b": 5.839, "c": 6.495, "beta": 106.39}, "sites": [["Rb", "1a", 0, 0, 0], ["K", "1a", 0.3465, 0, 0.6721], ["K", "1b", 0.0732, 0.5, 0.3583], ["K", "1b", 0.731, 0.5, 0.6881], ["Cu", "2c", 0.5415, 0.2514, 0.1822], ["As", "1a", 0.7665, 0, 0.4297], ["As", "1b", 0.3123, 0.5, 0.9354]], "relaxed_in": "r²SCAN+rVV10", "starting_structure": "a calculated one from the Open Quantum Materials Database"}, "ground_state": {"method": "r²SCAN+rVV10", "program": "our DFT code", "energy_above_hull_meV_per_atom": 4, "magnetic_order": "none"}, "notes_on_the_results": {"notes": ["Energies are from the valence-band top, and states are counted down to −12 eV, or −17 for Rb 4p, K 3p, As 4s and As 4p. A shell may have gaps between its marks, so its centre is a mean and needn't be a level. Weight in a distant band can pull a mark far out, and the centre too.", "The highest energy at which Rb 4p holds most of the states is −12.03 eV, and the next band begins 1.70 eV above that. The highest energy at which K 3p holds most of the states is −14.63 eV, and the next band begins 2.40 eV above that.", "The rest of the states lies in shells that aren't named, such as most elements' outer s, or in no orbital, as between the atoms. At the conduction-band bottom it is so large that the named shells are a poor description. Most metals' empty p shells aren't projected on, so their neighbours' counts and shares take in part of that weight."]}, "run_times": {"this_property": ["Our DFT code, r²SCAN+rVV10 single point with density of states (8 atoms, 100 k-points, 900-point k-mesh for the density of states): 44 s on 16 vCPUs (AMD EPYC)."]}}